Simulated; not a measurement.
{"formula": "C11H14O3", "space_group": "P1", "property": "effective masses", "method": {"name": "r²SCAN+rVV10 without spin–orbit coupling or phonons, as the bare bands' conductivity masses, averaged over each edge's carriers at 300 K", "program": "The DFT code and BoltzTraP2 26.3.1"}, "notes": ["A carrier's mass is the harmonic mean over directions.", "The distance to the next band is the least at one k-point, among the states within 0.1 eV of the edge.", "Coordinates of k are in the reciprocal axes of the conventional cell.", "The remaining notes are on the crystal's structure and ground state.", "In a crystal of molecules, the gap in r²SCAN+rVV10 was typically 35 to 45% narrower than by G₀W₀ in our tests."], "caution": "Some of these results are doubtful; see the notes after them.", "structure": {"cell": {"a": 5.797, "b": 6.391, "c": 7.256, "alpha": 67.28, "beta": 84, "gamma": 66.7}, "sites": [["C", "1a", 0, 0, 0], ["C", "1a", -0.0108, 0.3121, 0.6952], ["C", "1a", 0.0121, 0.0684, 0.1771], ["C", "1a", 0.1431, 0.7229, 0.0862], ["C", "1a", 0.1585, 0.615, 0.9314], ["C", "1a", 0.2798, 0.9049, 0.2626], ["C", "1a", 0.3765, 0.6908, 0.1919], ["C", "1a", 0.4104, 0.9479, 0.3744], ["C", "1a", 0.7206, 0.3429, 0.7433], ["C", "1a", 0.7512, 0.0857, 0.8883], ["C", "1a", 0.7778, 0.9269, 0.7666], ["H", "1a", 0.0267, 0.6517, 0.2025], ["H", "1a", 0.2537, 0.415, 0.9908], ["H", "1a", 0.2524, 0.6927, 0.7985], ["H", "1a", 0.3292, 0.1088, 0.4142], ["H", "1a", 0.4518, 0.5126, 0.3157], ["H", "1a", 0.5274, 0.7047, 0.0893], ["H", "1a", 0.6023, 0.8224, 0.4294], ["H", "1a", 0.6005, 0.0796, 0.9911], ["H", "1a", 0.591, 0.9552, 0.7209], ["H", "1a", 0.6, 0.4146, 0.6095], ["H", "1a", 0.6524, 0.4767, 0.8152], ["H", "1a", 0.8785, 0.9841, 0.6306], ["H", "1a", 0.8786, 0.0143, 0.2843], ["H", "1a", 0.9646, 0.2641, 0.138], ["O", "1a", 0.0684, 0.4345, 0.5523], ["O", "1a", 0.1467, 0.1124, 0.8422], ["O", "1a", 0.906, 0.6708, 0.8734]], "relaxed_in": "r²SCAN+rVV10", "starting_structure": "a measured one from the Crystallography Open Database"}, "values": {"electron_mass_mₑ": 1.9, "electron_masses_by_direction_mₑ": {"at 2° from a": 0.85, "at 25° from [1−1−1]": 4.0, "at 15° from the normal to the ab plane": 6.7}, "electron_density_of_states_mass_mₑ": 3.7, "effective_density_of_conduction_states_at_300_K_per_cm3": 1.8e+20, "conduction_bottom_at": "near k = (0.53, 0.6, 0.33)", "distance_to_the_next_conduction_band_eV": 0.39, "hole_mass_mₑ": 8.1, "hole_masses_by_direction_mₑ": {"at 7° from a": 3.8, "at 12° from the normal to the ac plane": 15, "at 12° from the normal to the ab plane": 26}, "hole_density_of_states_mass_mₑ": 12, "effective_density_of_valence_states_at_300_K_per_cm3": 1e+21, "valence_top_at": "near k = (0.57, 0.33, 0.16)", "distance_to_the_next_valence_band_eV": 0.11}, "ground_state": {"method": "r²SCAN+rVV10", "program": "dft", "energy_above_hull_meV_per_atom": 183, "magnetic_order": "none"}, "notes_on_the_results": {"notes": ["HSE06 puts the valence top at zone-boundary point k = (0.5, 0.5, 0.5), so the holes' masses may differ from these.", "The remaining notes are on the crystal's structure and ground state.", "Its volume ends 7% smaller than in the measured structure from which it began. The calculation leaves out thermal and zero-point expansion."], "on_the_method": {"known_error": "We have no test on crystals of molecules or on bands as narrow as its holes', whose masses depend strongly on the functional, and whose real carriers often hop as small polarons."}}, "run_times": {"this_property": ["r²SCAN+rVV10 single point with band energies, 6 runs (28 atoms, 48 k-points): from 5 s (bands at 2 k-points) to 20 s (bands at 320 k-points) on 16 vCPUs (AMD EPYC), summing to 85 s.", "BoltzTraP2, band interpolation and Boltzmann transport (28 atoms, 4 bands, 641 irreducible k-points): 11 s on 4 vCPUs (AMD EPYC).", "Together these used 23 vCPU-minutes."]}}